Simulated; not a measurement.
{"formula": "V6Cr5Mn", "space_group": "Immm", "property": "magnetocrystalline anisotropy and orbital moments", "method": {"name": "r²SCAN with spin–orbit coupling, in the projected form, by second variation, summed by tetrahedra, without the spins' canting", "program": "dft", "known_error": "On 20 ferromagnetic metals in our tests, given their measured structures and orders, it had the measured easy direction for 16 and the anisotropy constant within a factor of two for 10, but another order can reverse its sign. r²SCAN has no unique form for spins that can tilt. On 60 random magnets with small cells, in the DFT code but with smearing, older PAW data and coarser k-meshes, the spin–orbit part in its multicollinear form, which we trust less, differed from the projected form's by a median of 21%, and had the other sign for 6."}, "notes": ["In the calculated order, spins are opposed in all of the Cr3–V1 pairs at 2.54 Å and in all of the Cr2–V1 pairs at 2.54 Å. An element's sites are numbered as they come in the structure. The real crystal's pattern can be another.", "The anisotropy is for 0 K, and includes the dipolar energy. We haven't tested the orbital moments against measurements.", "The remaining notes are on the crystal's structure and ground state.", "r²SCAN can give a metal moments that are too large, or that the real one lacks, and can choose the wrong order."], "caution": "Some of these results are doubtful; see the notes after them.", "structure": {"cell": {"a": 4.161, "b": 5.88, "c": 12.47}, "sites": [["V", "4g", 0, 0.2497, 0], ["V", "8l", 0, 0.2503, 0.3331], ["Cr", "2b", 0, 0.5, 0.5], ["Cr", "4i", 0, 0, 0.1666], ["Cr", "4j", 0.5, 0, 0.334], ["Mn", "2c", 0.5, 0.5, 0]], "relaxed_in": "r²SCAN", "starting_structure": "a calculated one from the Alexandria database"}, "values": {"anisotropy_constant_MJ_per_m3": 0.0099, "anisotropy_energy_meV_per_magnetic_atom": 0.0008, "easy_axis": "a", "hard_axis": "b", "direction_is_clear_of_the_k_point_error": false, "spin_magnetisation_T": 0.26, "orbital_moments_μB": {"spins along a": {"V1": -0.015, "V2": -0.015, "Cr1": -0.007, "Cr2": -0.008, "Cr3": -0.007, "Mn": 0.01}, "spins along c": {"V1": -0.018, "V2": -0.014, "Cr1": -0.007, "Cr2": -0.008, "Cr3": -0.007, "Mn": 0.01}}}, "ground_state": {"method": "r²SCAN", "program": "dft", "energy_above_hull_meV_per_atom": null, "magnetic_order": "ferrimagnetic"}, "notes_on_the_results": {"notes": ["Spin–orbit coupling is added to the collinear state by second variation. In r²SCAN the spin moments within atomic spheres are V1 −1.16, V2 −1.09, Cr1 1.72, Cr2 1.70, Cr3 1.73, Mn 2.06 μB. The magnetic atoms are taken to be those of V1, V2, Cr1, Cr2, Cr3 and Mn.", "The easiest direction comes out as a. Spins along c cost 0.0008 meV per magnetic atom more, and along b, the hardest, 0.0010. The barrier between the first two is K = 0.0099 MJ/m³, to within about 0.0056 from the k-points and how they are summed. K is too near its error, so which direction is easier isn't settled.", "In meV per magnetic atom, the energy along c less that along a is made of +0.0006 from spin–orbit coupling in second variation with smearing, +0.0002 from removing the smearing and +0.0000 from the dipolar fields between the atoms (without a sample's shape). Half the change in each element's spin–orbit energy is V +0.0002, Cr +0.0003, Mn +0.0001. That splits what two elements cause together equally between them, and would add up to the first part if second order were exact.", "Orbital moments are means over a site's atoms, projected on orthogonalised (Löwdin) atomic orbitals, in second variation, and positive where parallel to the atom's spin.", "The anisotropy field 2|K|/M would be 0.096 T and the hardness 0.43, but no field, magnetic hardness or energy product is given as a value, since K's sign isn't settled.", "The dipolar part is summed over the spin density of the run without spin–orbit coupling. It leaves out each atom's field on itself, taking an atom to be all the points that lie nearest to it.", "In its projected form, r²SCAN sees the spin density only along the direction that is being tested, so a tilt of the spins away from that direction has no exchange field. Symmetry lets the spins cant when they lie along some of these directions. The projected form leaves out the energy of that canting, which can exceed the whole anisotropy, and reverse its sign.", "The finest k-mesh has 1,944 points. The directions' energies are summed on it by tetrahedra, which have no smearing but converge more slowly with the k-mesh. The density, the spin and orbital moments and the elements' shares have a Gaussian smearing of 0.1 eV. The PAW data and the cutoff, of 528 eV, are the defaults of the DFT code.", "The remaining notes are on the crystal's structure and ground state.", "The energy above the hull isn't given."]}, "run_times": {"this_property": ["r²SCAN single point (12 atoms, 243 k-points, spin-polarised): 39 s on 4 vCPUs (Intel Xeon).", "NumPy and SciPy, dipolar sum over the spin density: 7 s on 4 vCPUs (Intel Xeon).", "r²SCAN single point with force-theorem magnetic anisotropy, continued from the converged state (12 atoms, 243 k-points, 1,944-point k-mesh for the non-self-consistent bands, spin-polarised): 6.6 min on 4 vCPUs (Intel Xeon).", "Together these used 29 vCPU-minutes."]}}